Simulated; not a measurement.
{"fragment": "SiFI3", "formula": "SiFI3", "face": "TaSi₂(10-12)", "about": "Part of a network of reactions for the thermal atomic layer deposition of TaSi2 on itself. The slab was cut from the crystal at rev-vdW-DF2's lattice (a = 4.800, c = 6.586 Å), and is 7.6 Å thick, with its lowest 52% of atoms held and Si outermost. In rev-vdW-DF2 it had the lowest surface energy of 24 endings of 6 low-index faces that aren't polar, each in its smallest cell, at chemical potentials midway between those of the film's equilibria with its two neighbouring solids. In rev-vdW-DF2's tests of this slab with Cl, CO and an adatom, a finer k-mesh than the energies' moved an energy of adsorption by up to 0.009 eV (0.6%), a wider cell (where the site was the same) by 0.01 eV (0.7%), and more held layers by 0.06 eV (3.8%), where the percentages are of those energies' mean size.", "method": "Plane-wave PAW DFT. rev-vdW-DF2 made the structures and vibrations, from starts that learned potentials proposed, and r²SCAN+rVV10, optB88-vdW and RPBE are single points on those structures. optB88-vdW is close kin to rev-vdW-DF2, so their agreement shows little, and RPBE has no dispersion, so it binds large fragments too weakly. A star marks what is adsorbed. Each fragment is alone in its cell on a clean face, where a film that grows is crowded and rough. Energies are electronic, with no zero-point energy unless they say so. The slab is Ta27Si60, with its lowest 45 atoms held, in a cell of 1.53 nm² by 25 Å, with a dipole correction. Its k-mesh is 2×2 shifted for structures and 3×3 shifted for energies, which are extrapolated from a Gaussian smearing of 0.2 eV. Each energy had a search for lower electronic states. rev-vdW-DF2's also tested for a magnet, and the other methods have spin only where it found one. Free molecules and solids were relaxed in rev-vdW-DF2 too, in cells and meshes of their own, and each method has one cutoff for them and the slab. Atoms count as bonded within 1.22 times the sum of their covalent radii plus 0.1 Å, and hollows of different stacking aren't told apart. Wavenumbers are with the slab held still, so by the reduced mass the stretch of a bond to one of its atoms is too low, by up to about half where that atom is much the lighter.", "search": "The learned potential PET-MAD relaxed 112 starts, which were made by bringing the free molecule down onto the face, so a form that lies behind a barrier isn't among them. It then tried 96 changes to the lowest. Another learned potential relaxed 144 more starts. DFT relaxed 5 of the proposed structures.", "known_errors": ["Against 9 binding energies of H, O and small molecules on Ru, Rh and Ir, derived from measurements, the mean absolute error was 0.33 eV (29% of the mean size) in rev-vdW-DF2, 0.49 (43%) in r²SCAN+rVV10, 0.33 (29%) in optB88-vdW and 0.29 (25%) in RPBE. In rev-vdW-DF2, all of them were too strong. RPBE's error is mostly that of NH₃ and two alkanes, which it binds too weakly or not at all. In rev-vdW-DF2, 7 differences between them of over 0.2 eV (0.61 on average) were 25% off, and 100% had the right sign. So rev-vdW-DF2 missed our pass mark (0.2 eV and 25%, with differences under 50% off and 85% right in sign). Trends between faces are barely tested. No measured case had a halogen, a precursor or a large ligand, or was on Mo or a compound.", "A random 75 early fragments were searched again, about three times as hard and from another seed. In rev-vdW-DF2 that found a state over 0.1 eV lower (3% of a mean formation energy) in 6 of them, by at most 0.8 eV. The larger ones among them had had about 50 to 65 starts on PET-MAD, where later ones have 112."], "adsorption_energy_eV": {"reaction": "SiFI3(g) → SiFI3*", "rev-vdW-DF2": -0.66, "r²SCAN+rVV10": -0.65, "optB88-vdW": -0.78, "RPBE": 0.31, "range": "1.09 eV, 182% of their mean size (0.13 eV without RPBE)", "signs": "differ, but only by RPBE's"}, "formation_energy_eV": {"reaction": "HF(g) + SiH4(g) + 3 HI(g) → SiFI3* + 4 H2(g)", "rev-vdW-DF2": -3.82, "r²SCAN+rVV10": -3.97, "optB88-vdW": -4.05, "RPBE": -2.5, "range": "1.55 eV, 43% of their mean size (0.23 eV without RPBE)", "signs": "agree"}, "desorption": {"about": "Whole, by detailed balance with an ideal gas, assuming that every collision sticks with no barrier, on 15 sites a nm². It may react sooner. The adsorbate's atoms vibrate harmonically on a rigid slab, with imaginary modes and those under 50 cm⁻¹ raised to that, which understates the entropy of what is loosely bound.", "°C": [200, 300, 400], "rev-vdW-DF2_zero_point_change_on_adsorbing_eV": 0.01, "free_energy_of_adsorption_at_10_Pa_eV": {"rev-vdW-DF2": [0.7, 0.97, 1.23], "r²SCAN+rVV10": [0.71, 0.98, 1.24], "optB88-vdW": [0.58, 0.85, 1.11]}, "log10_rate_constant_per_s": {"rev-vdW-DF2": [11.0, 12.0, 12.7], "r²SCAN+rVV10": [11.2, 12.1, 12.8], "optB88-vdW": [9.8, 11.0, 11.8], "range": [1.4, 1.1, 1.0]}, "unbound_at_this_structure_or_too_weakly_bound_for_a_rate_in": ["RPBE"]}, "in_rev-vdW-DF2": {"bonded": "no bond to the slab", "bonds_to_the_slab_Å": "none, and the nearest contact is 3.59 Å", "own_bonds_Å": {"F1–Si2": 1.6, "Si2–I3": 2.46, "Si2–I4": 2.45, "Si2–I5": 2.45}, "bader_charge_e": -0.01, "bader_charges_e": {"F1": -0.85, "Si2": 2.12, "I3": -0.42, "I4": -0.42, "I5": -0.43}, "work_function_eV": {"clean": 4.94, "with_it": 4.99}, "largest_move_of_a_slab_atom_Å": 0.02, "wavenumbers_cm-1": "10 12 14 23 26 27 68 70 109 171 175 218 397 401 856", "poses_and_their_eV_above_it_on_the_structures_mesh": [["I to 1 Ta", 0.0], ["no bond to the slab", 0.0], ["no bond to the slab", 0.02], ["I to 1 Ta", 0.03], ["I to 1 Ta", 0.11]], "structure_Å": "F1 0.00 0.00 5.40; Si2 -0.18 0.02 3.81; I3 -2.00 -1.55 3.28; I4 1.89 -0.71 2.73; I5 -0.75 2.29 3.11"}, "run_times": ["a search for a fragment's poses with the learned potential PET-MAD (92 atoms): 554 s on 16 vCPUs (Intel Xeon).", "relaxations with a learned potential, and not DFT (92 atoms): 19 s on one shared H100.", "rev-vdW-DF2 relaxation of a slab, 6 runs (87 to 92 atoms): 36 to 410 s each on 16 vCPUs (AMD EPYC, Intel Xeon).", "rev-vdW-DF2 single point on a slab, with a search for lower electronic states, 4 runs (87 to 92 atoms): 24 to 962 s each on 16 vCPUs (AMD EPYC, Intel Xeon).", "r²SCAN+rVV10 single point on a slab, with a search for lower electronic states, 2 runs (87 to 92 atoms): 135 to 200 s each on 16 vCPUs (AMD EPYC).", "optB88-vdW single point on a slab, with a search for lower electronic states, 2 runs (87 to 92 atoms): 43 to 70 s each on 16 vCPUs (AMD EPYC).", "RPBE single point on a slab, with a search for lower electronic states, 2 runs (87 to 92 atoms): 45 to 48 s each on 16 vCPUs (AMD EPYC).", "rev-vdW-DF2 force constants of an adsorbate by finite differences in the DFT code (92 atoms): 578 s on 16 vCPUs (AMD EPYC)."]}